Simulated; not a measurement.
{"formula": "Ca4GaAl", "space_group": "F-43m", "property": "magnetic ground state among collinear orders", "method": {"name": "r²SCAN", "program": "dft", "known_error": "On metals with no moment on V to Ni or in an f shell in our tests, it told rightly whether a magnet has a net moment or is an antiferromagnet in 4 of 7, gave moments to 7 of 18 that have no magnetic order, and made weak magnets' moments several times too large. Its competing phases and elements may have used any of our builds. Put on one zero, their energies agreed within 0.13 meV per atom in nine of ten, but about one magnetic run in fifty ended in another state."}, "notes": ["The moments are spins alone, and a site's is that within a sphere whose radius is about 0.4 of its atom's shortest bond.", "A label such as Ca1 counts that element's sites, in the structure's order."], "caution": "Some of these results are doubtful; see the notes after them.", "values": {"magnetic_order": "ferromagnetic", "kind_of_order_is_decided_in_this_method": false, "net_moment_μB_per_formula_unit": 0.98, "magnetisation_T": 0.062, "site_moments_μB": {"Ca1": 0.05, "Ca2": 0.07, "Ca3": 0.06, "Ga": 0.19}, "spin_polarisation_at_fermi_level_percent": -63, "whole_band_gap_of_the_insulating_spin_eV": 0.16, "list_of_orders": [{"order": "parallel spins", "energy_meV_per_magnetic_atom": 0}, {"order": "no moments", "energy_meV_per_magnetic_atom": 57}]}, "structure": {"cell": {"a": 14.351}, "sites": [["Ca", "16e", 0.1027, 0.1027, 0.1027], ["Ca", "24f", 0.3055, 0, 0], ["Ca", "24g", 0.5523, 0.25, 0.25], ["Ga", "16e", 0.8904, 0.8904, 0.8904], ["Al", "16e", 0.3196, 0.3196, 0.3196]], "relaxed_in": "r²SCAN", "starting_structure": "a calculated one from the Alexandria database"}, "ground_state": {"method": "r²SCAN", "program": "dft", "energy_above_hull_meV_per_atom": 39}, "notes_on_the_results": {"notes": ["A rougher run with slight opposed spins ended close enough in energy to parallel spins that those may not be the lowest, so the kind of order isn't decided.", "By their coarse meshes of k-points, the list's energies can be several meV off.", "The polarisation is averaged over about 0.1 eV, and is negative since it favours the minority spin.", "DFT often gives a metal weak moments that the real one lacks, so this one's may not be real.", "This is the lowest state found from five collinear starts. The list's distances and energies, per Ga, are from rougher runs with fewer k-points, on the structure relaxed from parallel spins. With the two compared states relaxed and with the full k-points, the best other state lies 41 meV per Ga higher. Most of the moment lies outside the spheres of the atoms that count as magnetic, so these energies aren't couplings between those atoms' spins. One rougher run, whose opposed spins are slight within the atomic spheres, ended 10.9 meV per Ga above parallel spins, and isn't counted among the other states. So parallel spins may lead by less or not at all.", "It is a half-metal, with its gap in the majority spin. The polarisation's average reaches an edge of that gap, so the polarisation isn't a half-metal's 100% in the other spin, and the crystal may only be near one."]}}